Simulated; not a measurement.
{"material": "amorphous Sc₀.₈Ti₀.₂O₁.₆ on Si", "family": "amorphous insulators on silicon, germanium and other cubic channels", "design": {"channel": "Si", "host": "Sc", "guest": "Ti", "share": 0.2, "nitrogen": 0}, "what": "one periodic stack of amorphous Sc₀.₈Ti₀.₂O₁.₆ and Si(001), with two interfaces", "formula": "Sc36Ti9O88Si88", "method": "A stack is periodic, with two abrupt interfaces on Si(001), and has no native oxide, interlayer, hydrogen or fixed charge. The insulator has just enough extra anions to take the electrons of the faces' cut bonds. The insulator was melted and quenched between the faces by the learned potential PET-MAD, with every mass set to 25 u, under restraints that keep the channel whole, its back bonds free of anions, the anions apart and the film unpolarised. Then r²SCAN relaxed it for up to about eight steps at one k-point, with the channel's inner planes held, and lined up the two sides by the potentials at their atoms. The insulator's edges are medians over 6 cells of the glass alone, which PET-MAD quenched and r²SCAN relaxed. They are from PBE0 with 1/ε∞ of exact exchange, in one snapshot of PET-MAD's zero-point and 300 K vibrations. The channel's edges are HSE06's at r²SCAN's lattice, with the valence edge raised as spin–orbit coupling raises r²SCAN's. The code is our DFT code, but for the channel's lattice and spin–orbit shift and the glass's ε∞, which are VASP's.", "check_against_measurements": {"summary": "This method failed its check, against internal photoemission from one group on 12 channels and photoemission from seven groups on silicon. Between channels, a change in the insulator's conduction edge over the channel's valence edge was 0.68 eV off (root mean square), where 0.5 was allowed and predicting no change gives 0.70. A change of insulator was 0.69 eV off for electrons, against 0.64, and 0.87 for holes, against 0.92. Without silica, both were about twice as far off as predicting no change. Against internal photoemission, the conduction edges of insulators other than silica lay 0.5 eV too low on silicon, on average, and 0.5 eV too high on germanium. Barriers for holes were 0.7 eV too high on average, and Al₂O₃'s and HfO₂'s on silicon 0.9 to 2.3 eV too high. Nine of the alloy channels weren't compared, SiGe among them. The channel's gap, which the barrier for electrons subtracts, is unchecked, as are the density, the permittivity and the bonds.", "properties": {}}, "caveats": ["The potential feels no long-range field, and it sets where the ions near the interface end up, and so the interface's dipole. Melting eight pairs again in r²SCAN moved their mean barriers by up to 0.7 eV, and the standard errors leave that out.", "A stack has a gap if r²SCAN gives it over 0.3 eV at its one k-point. The others are averaged in, and the mean is unsound if they are the majority.", "By our own rule, a cell is partly crystallised if its cations' strongest Bragg peak is over half a perfect crystal's. Glassy ones have 0.15 to 0.4 of it, and some lie between.", "The hybrid's gaps of these glasses can miss those of real films by about 2 eV either way. Silica's is 9.9 eV against a measured 8.9 (Afanas'ev and Stesmans, 2000)."], "against_photoemission": "This very pair wasn't compared. In the check's Sc₂O₃ on Si, the insulator's conduction edge over the channel's valence edge is 0.33 eV below one group's measured value, and the barrier for holes is 0.51 eV above what follows from that group's gap of the insulator. This design may miss by another amount.", "this_stack": {"electron_barrier_ev": 1.01, "hole_barrier_ev": 3.413, "r2scan_gap_at_one_k_point_ev": 0.71}, "mean_of_all_stacks": {"electron_barrier_ev": 0.99, "hole_barrier_ev": 3.43, "percent_with_a_gap": 100.0}, "partly_crystallised": false, "strongest_bragg_peak_of_the_cations": 0.18, "mean_atom_of_the_channel_faces": {"bonds_to_insulator_anions": 2.0, "bonds_to_insulator_cations": 0.0, "bonds_along_the_face": 0.0, "share_with_under_four_bonds": 0.0}, "largest_force_left_ev_angstrom": 0.107, "quench_ps": 14.4, "structure_from_learned_potential": {"lattice_angstrom": [[10.88, 0.0, 0.0], [0.0, 10.88, 0.0], [0.0, 0.0, 29.621]], "sites_fractional": [["Si", 0.982, 0.9705, 0.4615], ["Si", 0.2729, 0.2783, 0.4601], ["Si", 0.0392, 0.5114, 0.4665], ["Si", 0.2269, 0.742, 0.4697], ["Si", 0.5213, 0.0146, 0.455], ["Si", 0.7304, 0.2197, 0.4589], ["Si", 0.4866, 0.4784, 0.4615], ["Si", 0.77, 0.7667, 0.4625], ["Si", 0.1317, 0.3796, 0.413], ["Si", 0.3734, 0.1265, 0.4143], ["Si", 0.1255, 0.8698, 0.4151], ["Si", 0.3769, 0.6324, 0.4203], ["Si", 0.6256, 0.3699, 0.4145], ["Si", 0.8803, 0.1202, 0.4149], ["Si", 0.6328, 0.8722, 0.4118], ["Si", 0.8801, 0.6152, 0.4207], ["Si", 0.002, 0.251, 0.3691], ["Si", 0.2482, 0.9989, 0.3689], ["Si", 0.998, 0.7445, 0.3697], ["Si", 0.2563, 0.5079, 0.3687], ["Si", 0.4995, 0.2498, 0.3673], ["Si", 0.7544, 0.0014, 0.3667], ["Si", 0.4992, 0.749, 0.3692], ["Si", 0.752, 0.4995, 0.3703], ["Si", 0.125, 0.125, 0.3214], ["Si", 0.375, 0.375, 0.3214], ["Si", 0.125, 0.625, 0.3214], ["Si", 0.375, 0.875, 0.3214], ["Si", 0.625, 0.125, 0.3214], ["Si", 0.875, 0.375, 0.3214], ["Si", 0.625, 0.625, 0.3214], ["Si", 0.875, 0.875, 0.3214], ["Si", 0.0, 0.0, 0.2755], ["Si", 0.25, 0.25, 0.2755], ["Si", 0.0, 0.5, 0.2755], ["Si", 0.25, 0.75, 0.2755], ["Si", 0.5, 0.0, 0.2755], ["Si", 0.75, 0.25, 0.2755], ["Si", 0.5, 0.5, 0.2755], ["Si", 0.75, 0.75, 0.2755], ["Si", 0.125, 0.375, 0.2296], ["Si", 0.375, 0.125, 0.2296], ["Si", 0.125, 0.875, 0.2296], ["Si", 0.375, 0.625, 0.2296], ["Si", 0.625, 0.375, 0.2296], ["Si", 0.875, 0.125, 0.2296], ["Si", 0.625, 0.875, 0.2296], ["Si", 0.875, 0.625, 0.2296], ["Si", 0.0, 0.25, 0.1836], ["Si", 0.25, 0.0, 0.1836], ["Si", 0.0, 0.75, 0.1836], ["Si", 0.25, 0.5, 0.1836], ["Si", 0.5, 0.25, 0.1836], ["Si", 0.75, 0.0, 0.1836], ["Si", 0.5, 0.75, 0.1836], ["Si", 0.75, 0.5, 0.1836], ["Si", 0.125, 0.125, 0.1377], ["Si", 0.375, 0.375, 0.1377], ["Si", 0.125, 0.625, 0.1377], ["Si", 0.375, 0.875, 0.1377], ["Si", 0.625, 0.125, 0.1377], ["Si", 0.875, 0.375, 0.1377], ["Si", 0.625, 0.625, 0.1377], ["Si", 0.875, 0.875, 0.1377], ["Si", 0.9945, 0.0064, 0.0911], ["Si", 0.2543, 0.2511, 0.0904], ["Si", 0.9943, 0.5024, 0.0911], ["Si", 0.2535, 0.7524, 0.0925], ["Si", 0.4944, 0.0023, 0.0894], ["Si", 0.7498, 0.2522, 0.0891], ["Si", 0.4983, 0.4977, 0.0917], ["Si", 0.7479, 0.751, 0.0895], ["Si", 0.1253, 0.3789, 0.0476], ["Si", 0.3787, 0.1335, 0.0393], ["Si", 0.1299, 0.8845, 0.0494], ["Si", 0.376, 0.6242, 0.0464], ["Si", 0.6182, 0.3756, 0.0431], ["Si", 0.8752, 0.1309, 0.0402], ["Si", 0.6159, 0.8739, 0.0432], ["Si", 0.8713, 0.6245, 0.0414], ["Si", 0.0219, 0.2524, 0.9963], ["Si", 0.2203, 0.0332, 0.9997], ["Si", 0.0274, 0.7413, 0.005], ["Si", 0.2263, 0.5251, 0.0025], ["Si", 0.5299, 0.2316, 0.99], ["Si", 0.7288, 0.0121, 0.9985], ["Si", 0.5084, 0.7267, 0.9961], ["Si", 0.7171, 0.5183, 0.996], ["Sc", 0.0008, 0.9833, 0.6074], ["Sc", 0.052, 0.6586, 0.8643], ["O", 0.1908, 0.3543, 0.6178], ["O", 0.5081, 0.5127, 0.6141], ["O", 0.8021, 0.2565, 0.809], ["O", 0.3963, 0.8422, 0.6439], ["O", 0.5818, 0.9759, 0.6727], ["O", 0.2949, 0.9916, 0.5866], ["O", 0.1292, 0.6291, 0.4769], ["O", 0.9909, 0.9483, 0.7454], ["O", 0.0858, 0.0337, 0.6661], ["O", 0.0846, 0.7344, 0.7991], ["O", 0.7285, 0.4444, 0.8596], ["O", 0.8051, 0.6138, 0.6025], ["O", 0.6976, 0.84, 0.8719], ["O", 0.864, 0.8851, 0.6531], ["O", 0.6378, 0.1272, 0.9847], ["O", 0.7054, 0.7365, 0.5112], ["Sc", 0.1974, 0.6419, 0.7481], ["Ti", 0.9072, 0.1622, 0.8512], ["Sc", 0.2048, 0.1669, 0.6402], ["O", 0.927, 0.3048, 0.7136], ["Sc", 0.2117, 0.0538, 0.531], ["O", 0.0004, 0.3175, 0.8635], ["Sc", 0.1433, 0.8933, 0.7103], ["O", 0.4703, 0.2335, 0.6072], ["O", 0.7901, 0.2611, 0.5059], ["O", 0.293, 0.8081, 0.7375], ["O", 0.3215, 0.0168, 0.8495], ["O", 0.3473, 0.096, 0.6747], ["Sc", 0.733, 0.022, 0.6398], ["O", 0.6731, 0.915, 0.7549], ["Sc", 0.6878, 0.0942, 0.7809], ["O", 0.3416, 0.5723, 0.7847], ["Ti", 0.6716, 0.382, 0.805], ["Sc", 0.677, 0.5609, 0.7201], ["Sc", 0.0841, 0.4106, 0.693], ["O", 0.038, 0.2024, 0.7894], ["O", 0.9778, 0.5193, 0.6527], ["Sc", 0.9244, 0.6284, 0.7698], ["O", 0.7951, 0.4764, 0.7665], ["O", 0.7353, 0.4441, 0.9484], ["O", 0.129, 0.6369, 0.9889], ["Sc", 0.6796, 0.0185, 0.8918], ["O", 0.4445, 0.0181, 0.7556], ["O", 0.818, 0.684, 0.7102], ["O", 0.9235, 0.3337, 0.594], ["Sc", 0.4476, 0.1634, 0.8711], ["O", 0.8416, 0.7885, 0.7904], ["O", 0.8131, 0.0933, 0.7106], ["Sc", 0.831, 0.7761, 0.9196], ["O", 0.8113, 0.1568, 0.8982], ["O", 0.5507, 0.5227, 0.5073], ["O", 0.0498, 0.0033, 0.5085], ["O", 0.6256, 0.1149, 0.4722], ["Sc", 0.2495, 0.8029, 0.5888], ["O", 0.0678, 0.7293, 0.703], ["Sc", 0.0865, 0.3202, 0.5602], ["O", 0.2777, 0.4754, 0.9539], ["O", 0.0291, 0.4374, 0.5133], ["Sc", 0.0136, 0.1366, 0.7262], ["O", 0.9569, 0.8291, 0.8757], ["Sc", 0.5808, 0.4177, 0.8993], ["Ti", 0.5664, 0.3438, 0.6317], ["Sc", 0.955, 0.376, 0.7937], ["O", 0.5876, 0.0709, 0.8349], ["O", 0.2556, 0.502, 0.7006], ["O", 0.547, 0.684, 0.6899], ["Sc", 0.3752, 0.8981, 0.9061], ["O", 0.0553, 0.0468, 0.8606], ["O", 0.7593, 0.9378, 0.9518], ["Sc", 0.5007, 0.8634, 0.7157], ["O", 0.8715, 0.8743, 0.475], ["O", 0.6985, 0.2148, 0.6441], ["O", 0.4586, 0.3756, 0.6818], ["O", 0.6126, 0.0013, 0.5852], ["Sc", 0.9788, 0.905, 0.8132], ["O", 0.3091, 0.6389, 0.616], ["Sc", 0.9473, 0.7081, 0.6493], ["O", 0.6934, 0.3977, 0.5853], ["Ti", 0.4703, 0.6924, 0.6334], ["O", 0.648, 0.2575, 0.7462], ["O", 0.5557, 0.4801, 0.769], ["O", 0.25, 0.8054, 0.5191], ["Ti", 0.6769, 0.8079, 0.8108], ["O", 0.5007, 0.2805, 0.9385], ["O", 0.5038, 0.7908, 0.784], ["Sc", 0.0875, 0.9167, 0.915], ["O", 0.6479, 0.6489, 0.8168], ["Sc", 0.8297, 0.8748, 0.7227], ["O", 0.2487, 0.9717, 0.9504], ["O", 0.1056, 0.1375, 0.5811], ["Sc", 0.315, 0.6277, 0.9059], ["O", 0.009, 0.3387, 0.9512], ["O", 0.7255, 0.4306, 0.6739], ["O", 0.1917, 0.7777, 0.8996], ["Sc", 0.8792, 0.4427, 0.8998], ["O", 0.3786, 0.3777, 0.4743], ["O", 0.4657, 0.5476, 0.8757], ["Sc", 0.1635, 0.3681, 0.9055], ["O", 0.1804, 0.5299, 0.8767], ["O", 0.1629, 0.2396, 0.7018], ["O", 0.9468, 0.5373, 0.8309], ["Sc", 0.783, 0.2323, 0.5702], ["Sc", 0.4574, 0.0284, 0.6238], ["O", 0.3364, 0.2584, 0.7735], ["O", 0.8519, 0.0706, 0.5899], ["Sc", 0.3499, 0.8952, 0.7978], ["Sc", 0.188, 0.1484, 0.8265], ["O", 0.215, 0.2303, 0.5083], ["Ti", 0.8364, 0.4633, 0.6235], ["O", 0.2075, 0.0328, 0.7634], ["O", 0.9146, 0.6138, 0.9154], ["O", 0.0587, 0.4979, 0.7524], ["Ti", 0.3286, 0.1266, 0.7358], ["O", 0.0743, 0.809, 0.6076], ["O", 0.4695, 0.9471, 0.5002], ["O", 0.502, 0.0246, 0.9139], ["O", 0.5464, 0.3128, 0.8435], ["O", 0.1148, 0.1351, 0.9832], ["Sc", 0.6395, 0.5749, 0.5602], ["Sc", 0.3926, 0.4188, 0.7448], ["Ti", 0.4709, 0.6357, 0.8188], ["O", 0.387, 0.7602, 0.8533], ["O", 0.9813, 0.8282, 0.963], ["O", 0.2709, 0.2494, 0.8744], ["O", 0.8332, 0.024, 0.8203], ["O", 0.5522, 0.736, 0.5815], ["Sc", 0.5973, 0.8736, 0.5399], ["Sc", 0.3278, 0.4642, 0.6387], ["O", 0.4289, 0.7561, 0.9503], ["Ti", 0.7635, 0.2592, 0.7022], ["O", 0.6246, 0.6348, 0.9802]]}, "structure_after_r2scan": {"lattice_angstrom": [[10.88, 0.0, 0.0], [0.0, 10.88, 0.0], [0.0, 0.0, 29.621]], "sites_fractional": [["Si", 0.9841, 0.9674, 0.4601], ["Si", 0.2737, 0.2763, 0.4588], ["Si", 0.0387, 0.5109, 0.4656], ["Si", 0.2272, 0.738, 0.4677], ["Si", 0.5162, 0.0219, 0.4548], ["Si", 0.7302, 0.2197, 0.4576], ["Si", 0.4857, 0.4753, 0.46], ["Si", 0.7686, 0.7696, 0.4623], ["Si", 0.1309, 0.3788, 0.4128], ["Si", 0.3715, 0.1273, 0.4125], ["Si", 0.126, 0.8666, 0.4141], ["Si", 0.3767, 0.6298, 0.4199], ["Si", 0.6261, 0.3698, 0.4139], ["Si", 0.8808, 0.1191, 0.4153], ["Si", 0.629, 0.8745, 0.4132], ["Si", 0.8776, 0.6149, 0.4215], ["Si", 0.0017, 0.2501, 0.3688], ["Si", 0.2469, 0.9975, 0.368], ["Si", 0.9962, 0.7425, 0.3693], ["Si", 0.2555, 0.5065, 0.3683], ["Si", 0.4999, 0.2506, 0.3665], ["Si", 0.7533, 0.0006, 0.3671], ["Si", 0.4989, 0.7488, 0.3692], ["Si", 0.7517, 0.4998, 0.3698], ["Si", 0.125, 0.125, 0.3214], ["Si", 0.375, 0.375, 0.3214], ["Si", 0.125, 0.625, 0.3214], ["Si", 0.375, 0.875, 0.3214], ["Si", 0.625, 0.125, 0.3214], ["Si", 0.875, 0.375, 0.3214], ["Si", 0.625, 0.625, 0.3214], ["Si", 0.875, 0.875, 0.3214], ["Si", 0.0, 0.0, 0.2755], ["Si", 0.25, 0.25, 0.2755], ["Si", 0.0, 0.5, 0.2755], ["Si", 0.25, 0.75, 0.2755], ["Si", 0.5, 0.0, 0.2755], ["Si", 0.75, 0.25, 0.2755], ["Si", 0.5, 0.5, 0.2755], ["Si", 0.75, 0.75, 0.2755], ["Si", 0.125, 0.375, 0.2296], ["Si", 0.375, 0.125, 0.2296], ["Si", 0.125, 0.875, 0.2296], ["Si", 0.375, 0.625, 0.2296], ["Si", 0.625, 0.375, 0.2296], ["Si", 0.875, 0.125, 0.2296], ["Si", 0.625, 0.875, 0.2296], ["Si", 0.875, 0.625, 0.2296], ["Si", 0.0, 0.25, 0.1836], ["Si", 0.25, 0.0, 0.1836], ["Si", 0.0, 0.75, 0.1836], ["Si", 0.25, 0.5, 0.1836], ["Si", 0.5, 0.25, 0.1836], ["Si", 0.75, 0.0, 0.1836], ["Si", 0.5, 0.75, 0.1836], ["Si", 0.75, 0.5, 0.1836], ["Si", 0.125, 0.125, 0.1377], ["Si", 0.375, 0.375, 0.1377], ["Si", 0.125, 0.625, 0.1377], ["Si", 0.375, 0.875, 0.1377], ["Si", 0.625, 0.125, 0.1377], ["Si", 0.875, 0.375, 0.1377], ["Si", 0.625, 0.625, 0.1377], ["Si", 0.875, 0.875, 0.1377], ["Si", 0.9954, 0.0057, 0.0911], ["Si", 0.2544, 0.2508, 0.0904], ["Si", 0.9941, 0.5027, 0.0911], ["Si", 0.253, 0.7528, 0.0924], ["Si", 0.4944, 0.0021, 0.0897], ["Si", 0.75, 0.2511, 0.0893], ["Si", 0.4987, 0.4968, 0.0916], ["Si", 0.7474, 0.7505, 0.0895], ["Si", 0.1245, 0.3785, 0.048], ["Si", 0.3788, 0.132, 0.0388], ["Si", 0.1292, 0.8836, 0.0487], ["Si", 0.3748, 0.6233, 0.0466], ["Si", 0.6185, 0.3733, 0.0427], ["Si", 0.8753, 0.1296, 0.0402], ["Si", 0.6141, 0.8726, 0.0436], ["Si", 0.8704, 0.6242, 0.0409], ["Si", 0.0216, 0.2518, 0.997], ["Si", 0.2193, 0.0326, 0.9993], ["Si", 0.0278, 0.7392, 0.0045], ["Si", 0.2256, 0.5234, 0.0028], ["Si", 0.5315, 0.2282, 0.9898], ["Si", 0.7284, 0.0102, 0.9998], ["Si", 0.5071, 0.7255, 0.9965], ["Si", 0.7156, 0.5178, 0.996], ["Sc", 0.0034, 0.9824, 0.6034], ["Sc", 0.051, 0.6565, 0.8641], ["O", 0.1892, 0.3504, 0.6163], ["O", 0.5064, 0.5077, 0.6139], ["O", 0.8016, 0.2557, 0.8092], ["O", 0.3931, 0.8354, 0.6449], ["O", 0.5811, 0.9699, 0.6721], ["O", 0.2966, 0.9818, 0.5855], ["O", 0.1273, 0.6287, 0.4775], ["O", 0.994, 0.9409, 0.7429], ["O", 0.0839, 0.0305, 0.6637], ["O", 0.0825, 0.7292, 0.7981], ["O", 0.7279, 0.4409, 0.8595], ["O", 0.8027, 0.6093, 0.601], ["O", 0.6999, 0.8437, 0.8718], ["O", 0.8612, 0.8782, 0.652], ["O", 0.6395, 0.1239, 0.9818], ["O", 0.7004, 0.7391, 0.5108], ["Sc", 0.1957, 0.638, 0.7471], ["Ti", 0.9093, 0.1573, 0.8497], ["Sc", 0.2044, 0.1629, 0.6388], ["O", 0.925, 0.2989, 0.7119], ["Sc", 0.2251, 0.0424, 0.527], ["O", 0.0001, 0.313, 0.8631], ["Sc", 0.1462, 0.8893, 0.7067], ["O", 0.4652, 0.2276, 0.6082], ["O", 0.7909, 0.2628, 0.5047], ["O", 0.2922, 0.8046, 0.7373], ["O", 0.3227, 0.0155, 0.8479], ["O", 0.3427, 0.0853, 0.6743], ["Sc", 0.7318, 0.0124, 0.6371], ["O", 0.6718, 0.9108, 0.7549], ["Sc", 0.687, 0.0899, 0.781], ["O", 0.3403, 0.5692, 0.7842], ["Ti", 0.6712, 0.3793, 0.8051], ["Sc", 0.6783, 0.5556, 0.7188], ["Sc", 0.0818, 0.4064, 0.6921], ["O", 0.0399, 0.2028, 0.7876], ["O", 0.9756, 0.5158, 0.6521], ["Sc", 0.9218, 0.6249, 0.7697], ["O", 0.7947, 0.4756, 0.7666], ["O", 0.7343, 0.4456, 0.9476], ["O", 0.1293, 0.6353, 0.9877], ["Sc", 0.6737, 0.0171, 0.8961], ["O", 0.4445, 0.0142, 0.7552], ["O", 0.8187, 0.6809, 0.71], ["O", 0.9228, 0.3303, 0.5922], ["Sc", 0.4456, 0.1618, 0.8708], ["O", 0.84, 0.7852, 0.7904], ["O", 0.8138, 0.0856, 0.7088], ["Sc", 0.8315, 0.775, 0.9198], ["O", 0.814, 0.1452, 0.8965], ["O", 0.5501, 0.5207, 0.5061], ["O", 0.0582, 0.9997, 0.5065], ["O", 0.6226, 0.1191, 0.4724], ["Sc", 0.2485, 0.7951, 0.5868], ["O", 0.0715, 0.7253, 0.7006], ["Sc", 0.0883, 0.3126, 0.5575], ["O", 0.2761, 0.4722, 0.954], ["O", 0.0297, 0.4341, 0.5124], ["Sc", 0.0135, 0.1313, 0.725], ["O", 0.9567, 0.8269, 0.8746], ["Sc", 0.5795, 0.4167, 0.8995], ["Ti", 0.5646, 0.338, 0.6313], ["Sc", 0.9548, 0.3737, 0.7937], ["O", 0.5926, 0.0698, 0.8364], ["O", 0.2543, 0.4963, 0.7004], ["O", 0.5473, 0.6786, 0.689], ["Sc", 0.3712, 0.895, 0.9061], ["O", 0.0569, 0.0426, 0.8583], ["O", 0.7586, 0.9326, 0.9533], ["Sc", 0.5, 0.857, 0.7149], ["O", 0.8732, 0.8733, 0.4755], ["O", 0.6951, 0.2068, 0.6427], ["O", 0.4583, 0.3711, 0.6819], ["O", 0.6086, 0.9891, 0.5839], ["Sc", 0.9807, 0.9007, 0.8116], ["O", 0.3068, 0.6328, 0.6158], ["Sc", 0.9475, 0.7054, 0.6477], ["O", 0.6898, 0.3928, 0.5846], ["Ti", 0.4675, 0.6867, 0.6326], ["O", 0.6501, 0.2517, 0.7451], ["O", 0.5567, 0.478, 0.7683], ["O", 0.2541, 0.8035, 0.5171], ["Ti", 0.6759, 0.8055, 0.8113], ["O", 0.5017, 0.278, 0.9382], ["O", 0.503, 0.7869, 0.7838], ["Sc", 0.0856, 0.9152, 0.9142], ["O", 0.6445, 0.6475, 0.8199], ["Sc", 0.8287, 0.8733, 0.7219], ["O", 0.2453, 0.9716, 0.9494], ["O", 0.1106, 0.131, 0.5794], ["Sc", 0.3122, 0.6247, 0.9071], ["O", 0.0066, 0.3367, 0.9512], ["O", 0.7255, 0.4242, 0.6726], ["O", 0.1917, 0.7765, 0.8989], ["Sc", 0.879, 0.4409, 0.9], ["O", 0.3788, 0.375, 0.4744], ["O", 0.462, 0.545, 0.876], ["Sc", 0.1627, 0.3644, 0.9062], ["O", 0.1779, 0.527, 0.8774], ["O", 0.1612, 0.2356, 0.7003], ["O", 0.9469, 0.5333, 0.8309], ["Sc", 0.7812, 0.2303, 0.5683], ["Sc", 0.4555, 0.0201, 0.6234], ["O", 0.3353, 0.2546, 0.7728], ["O", 0.8513, 0.0681, 0.5885], ["Sc", 0.3492, 0.8919, 0.797], ["Sc", 0.1894, 0.1476, 0.8249], ["O", 0.2172, 0.2232, 0.5069], ["Ti", 0.8361, 0.4593, 0.622], ["O", 0.2074, 0.03, 0.7622], ["O", 0.9142, 0.6127, 0.9144], ["O", 0.0557, 0.495, 0.7513], ["Ti", 0.3289, 0.1223, 0.7351], ["O", 0.0742, 0.8064, 0.6065], ["O", 0.4542, 0.9646, 0.5008], ["O", 0.4949, 0.0241, 0.9142], ["O", 0.5451, 0.3119, 0.8431], ["O", 0.1168, 0.1375, 0.9827], ["Sc", 0.636, 0.5712, 0.5593], ["Sc", 0.3924, 0.4165, 0.7446], ["Ti", 0.4686, 0.6333, 0.8194], ["O", 0.3855, 0.7579, 0.8531], ["O", 0.982, 0.8246, 0.9617], ["O", 0.2699, 0.2475, 0.8737], ["O", 0.8425, 0.0258, 0.8137], ["O", 0.5418, 0.7307, 0.5794], ["Sc", 0.5815, 0.8692, 0.5365], ["Sc", 0.3263, 0.4581, 0.6383], ["O", 0.428, 0.7545, 0.9501], ["Ti", 0.763, 0.25, 0.7003], ["O", 0.6215, 0.6325, 0.98]]}, "definitions": "The barrier for holes is the channel's valence edge less the insulator's, and that for electrons is the insulator's conduction edge less the channel's. By our own rule, the glass's valence edge passes over one filled level for every 20 anions, which in oxides usually puts it 0.2 to 0.7 eV under the highest, and with nitrogen can put it further. Its conduction edge passes over up to as many empty levels that are spread over fewer than ten atoms.", "run_times": ["r²SCAN and HSE06 on the channel's crystal in our DFT code (8 atoms): 26 s on 16 vCPUs (Intel Xeon).", "melt, quench and vibrations of the glass with PET-MAD, 6 runs (104 atoms): 1,713 to 5,032 s each on 4 vCPUs (AMD EPYC).", "r²SCAN relaxation of the glass in our DFT code, 6 runs (104 atoms): 136 to 363 s each on 16 vCPUs (AMD EPYC).", "levels of the glass in our DFT code, once with HSE06 and twice with dielectric-dependent PBE0, 6 runs (104 atoms): 237 to 515 s each on 16 vCPUs (AMD EPYC, Intel Xeon).", "melt and quench of the insulator on the channel with PET-MAD, 10 runs (221 atoms): 498 to 1,504 s each on 16 vCPUs (AMD EPYC, Intel Xeon).", "r²SCAN relaxation of the stack in our DFT code, 10 runs (221 atoms): 108 to 782 s each on 16 vCPUs (AMD EPYC, Intel Xeon)."]}